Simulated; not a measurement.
{"formula": "Hf2Mo3Al4", "space_group": "Fmmm", "property": "orbital make-up of the electronic states", "method": {"name": "r²SCAN, with Löwdin's projections of the states", "program": "our DFT code", "known_error": "In our tests on 61 crystals, our DFT code and VASP agreed within 0.05 eV on a centre and 1 point on a share nine times in ten, but another choice of orbitals often changes a share by 10 to 60% of itself, and typically moves a centre by 0.1 eV, or by 0.3 for an early metal's d and 0.7 for a metal's p."}, "notes": ["Our DFT code projects the states on free atoms' orbitals, made orthogonal by Löwdin's method, and our own script averages over energy, so counts and shares are approximate.", "A shell's centre is the mean energy of the middle 80% of its filled states, over all its element's atoms, and its marks are the means around their 10% and 90% points. Its count includes its share of the bonds, so a formally empty shell has one too.", "Energies are from the Fermi level, and states are counted down to −17 eV. A shell may have gaps between its marks, so its centre is a mean and needn't be a level. Weight in a distant band can pull a mark far out, and the centre too.", "Densities of states are of both spins, and are converged to about 5%, except beside narrow peaks and in dips. Those at the Fermi level are averaged over about 0.1 eV, so beside a steep edge they take in its tail.", "The rest of the states lies in shells that aren't named, such as most elements' outer s, or in no orbital, as between the atoms. Most metals' empty p shells aren't projected on, so their neighbours' counts and shares take in part of that weight.", "These states are calculated without spin–orbit coupling, which would split Hf 5d."], "structure": {"cell": {"a": 5.187, "b": 9.185, "c": 13.098}, "sites": [["Hf", "8i", 0, 0, 0.3761], ["Mo", "4a", 0, 0, 0], ["Mo", "8e", 0.25, 0.25, 0], ["Al", "16m", 0, 0.159, 0.1748]], "relaxed_in": "r²SCAN", "starting_structure": "a calculated one from the Alexandria database"}, "values": {"filled_shells": {"Hf 5d": {"electrons_per_atom": 3.0, "centre_eV": -1.89, "lower_mark_eV": -4.9, "upper_mark_eV": -0.4}, "Mo 4d": {"electrons_per_atom": 5.3, "centre_eV": -2.43, "lower_mark_eV": -4.6, "upper_mark_eV": -0.7}, "Al 3p": {"electrons_per_atom": 2.1, "centre_eV": -3.24, "lower_mark_eV": -6.8, "upper_mark_eV": -0.8}}, "states_at_the_fermi_level_per_eV_per_atom": 0.55, "mean_states_per_eV_per_atom_in_ranges_from_the_fermi_level": {"−1.5 to 0 eV": 0.77, "−0.3 to 0 eV": 0.53, "0 to 0.3 eV": 0.47, "0 to 1.5 eV": 0.5}, "shares_at_the_fermi_level_percent": {"Mo 4d": 31, "Hf 5d": 29, "Al 3p": 24, "the rest": 16}, "states_at_the_fermi_level_per_eV_per_atom_of_its_element": {"Hf 5d": 0.72, "Mo 4d": 0.51, "Al 3p": 0.3}}, "ground_state": {"method": "r²SCAN", "program": "our DFT code", "energy_above_hull_meV_per_atom": 109, "magnetic_order": "none"}, "notes_on_the_results": {"notes": ["Within 1.5 eV of the Fermi level the density of states, per eV and atom and averaged over about 0.1 eV, is highest (0.96) at −1.10 eV. Within 1.5 eV of the Fermi level it is lowest (0.38) at +0.45 eV."]}, "run_times": {"this_property": ["Our DFT code, r²SCAN single point with density of states (9 atoms, 8×8×8 k-mesh, 15×15×15 k-mesh for the density of states): 28 s on 16 vCPUs (AMD EPYC)."]}}